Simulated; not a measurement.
{"formula": "Mg8PtGe2", "space_group": "C2/m", "property": "Bader charges", "method": {"name": "r²SCAN, with Bader's analysis of the density", "program": "our DFT code", "known_error": "In our tests on over 100 crystals, our DFT code's and VASP's mean charges of an element differed by 0.01 e in the median, and by about 0.3 e at most, in perchlorates, where our DFT code's match a calculation with all the electrons."}, "notes": ["Sites are numbered by element in the order of the structure's list, and are given only where an element's atoms differ by 0.05 e or more.", "A Bader charge is not an oxidation state: in a salt it's usually smaller, and in an alloy it also counts how the atoms share the space.", "Our own script averages the atoms' charges, and gives any maximum of the density on a bond between two like atoms of a non-metal or metalloid to those atoms.", "Electrons between the atoms, as in an electride, count as an atom's unless the density has a maximum there.", "The values leave out spin–orbit coupling."], "structure": {"cell": {"a": 15.855, "b": 4.461, "c": 6.631, "beta": 113.12}, "sites": [["Mg", "4i", 0.0915, 0, 0.4369], ["Mg", "4i", 0.1614, 0, 0.9432], ["Mg", "4i", 0.3114, 0, 0.719], ["Mg", "4i", 0.4728, 0, 0.1959], ["Pt", "2a", 0, 0, 0], ["Ge", "4i", 0.3208, 0, 0.3165]], "relaxed_in": "r²SCAN", "starting_structure": "a calculated one from the Alexandria database"}, "values": {"mean_charges_e": {"Mg": 1.45, "Pt": -5.07, "Ge": -3.26}, "charges_of_unlike_sites_e": {"Mg1": 1.37, "Mg2": 1.51, "Mg3": 1.42, "Mg4": 1.49}, "mean_basin_volumes_Å3": {"Mg": 7.8, "Pt": 58.6, "Ge": 47.2}}, "ground_state": {"method": "r²SCAN", "program": "our DFT code", "energy_above_hull_meV_per_atom": 96, "magnetic_order": "none"}, "run_times": {"this_property": ["Our DFT code, r²SCAN single point with Bader charges (11 atoms, 432 k-points): 14 s on 16 vCPUs (AMD EPYC)."]}}